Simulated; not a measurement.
{"material": "amorphous SiO₂/largely crystalline HfO₂ with an oxide layer of 50% Mg and 50% Sr", "family": "dipole layers between amorphous silica and largely crystalline hafnia", "design": {"dopant": "Mg", "codopant": "Sr", "share": 50}, "added_cations_1e14_per_cm2": {"Mg": 3.63, "Sr": 3.63}, "method": "Learned potentials made this structure. NEP89 quenched the two films, and PET-MAD relaxed them, and then, with every mass set to 25 u, melted the middle of the stack at 5000 K, held it at 3200 K for 4.5 ps, cooled it to 1400 K in 9 ps and then to 100 K, and relaxed it. r²SCAN at 500 eV (PAW, Γ point, dipole correction) then relaxed it for up to 12 steps, towards 0.12 eV/Å. Atoms tagged 0 stayed where the potentials put them, and those tagged 2 moved as one body. The undoped stacks' and crystalline oxides' values were calculated beforehand in the DFT code, with the same PAW files. A threshold shift is the vacuum step of a blank, which is the same stack with a layer of HfO₂, less this stack's.", "check_against_measurements": "This method missed its check: for six elements, differences between mean shifts were 0.32 V off, where 0.25 was allowed and predicting no change gives 0.44. That supports a large change's direction, and not its size. The other quantities are unchecked. Measured with Sr alone, in other stacks: the most negative of five caps of unknown dose (Kirsch et al., Applied Physics Letters, 2008), whose shifts were 0.25 to 0.6 V in size (Sivasubramani et al., VLSI Symposium 2007).", "limits": "There is no silicon channel, gate metal or fixed charge, and the layer was put at the interface by hand. The potentials have no explicit long-range electrostatics. PET-MAD's energies favour large dipoles more than r²SCAN's do, so it probably exaggerates differences between layers. The slab's free faces can set its gap. The melt's height is fixed by an assumed volume for each oxide, which the added thickness mostly repeats.", "note": "This is one small glass. Its step scatters from glass to glass by 0.6 to 1.2 V, depending on the layer, so only the mean of many is a prediction. A state's shares are as the DFT code divides it among the atoms, and another division would give other shares.", "zero_of_the_shifts": "The blank only adds HfO₂ to HfO₂, which should shift nothing, yet its vacuum step lies 0.26 ± 0.05 V from that of the stack with no layer, for an unknown cause. So the zero of these shifts is unsure by about that much, and those from the blank were mostly more negative than the measured ones.", "threshold_shift_of_all_cells_V": {"mean": -0.717, "standard_error": 0.08, "cells": 128, "mean_from_the_stack_with_no_layer": -0.452}, "r2SCAN": {"vacuum_step_hafnia_less_silica_eV": -1.703, "slab_gap_eV": 2.841, "highest_filled_state_shares": {"O": 0.95, "Si": 0.04, "Hf": 0.0, "Sr": 0.01, "Mg": 0.0}, "lowest_empty_state_shares": {"O": 0.38, "Si": 0.0, "Hf": 0.62, "Sr": 0.0, "Mg": 0.0}, "threshold_shift_V": 0.687, "largest_force_left_eV_per_angstrom": 0.414, "dopants": {"Mg": {"effective_coordination_number": 4.54, "oxygen_bond_angstrom": 2.006, "share_of_its_oxygens_on_Si": 0.33, "share_of_its_oxygens_on_Hf": 0.8}, "Sr": {"effective_coordination_number": 5.56, "oxygen_bond_angstrom": 2.535, "share_of_its_oxygens_on_Si": 0.64, "share_of_its_oxygens_on_Hf": 0.52}}, "Si_O_Si_bridges": 42, "oxygens_on_one_Si": 12, "O_O_bonds": 0}, "structure_from_the_learned_potentials": {"cell_angstrom": [10.5, 10.5, 29.0], "elements": "O Si O O O Si Si Si Si O O Si O O O O Si O O O O O O Si O Si O O O O O Si O O O O Si O O Si O O Si O Si Si O O O Si Si Si Si O Si Si O Si O O O Si Si O O O O O O O O O O Hf O O O Hf Hf Hf O O O Hf O O O O Hf Hf Hf Hf O Hf Hf O O O O O Hf Hf O O O Hf Hf Hf O O O O O O O Hf O O O O O O O Hf O O Hf Hf Hf O O Hf O O O O Hf O O O O O O Hf O O O O Sr Mg O O O Sr Sr Mg Mg Sr Mg O", "tags": "1001110111111100000110001101011101111010101110000101000111010000011100012222111221212111111121221122212122212222111211122112121221112211221122121111111111111111", "positions_angstrom": [[4.013, 10.152, 12.265], [4.524, 10.298, 6.153], [1.972, 4.996, 6.699], [2.988, 10.43, 9.95], [5.223, 6.129, 10.517], [3.845, 3.224, 12.057], [3.104, 3.962, 7.269], [1.077, 7.223, 12.69], [5.701, 8.534, 14.375], [0.841, 7.708, 11.052], [0.206, 2.699, 13.449], [0.102, 9.963, 13.115], [2.945, 1.942, 11.629], [9.762, 3.859, 11.218], [4.598, 0.019, 7.791], [3.506, 0.895, 5.49], [0.924, 6.164, 7.164], [7.426, 4.479, 6.546], [9.435, 8.549, 8.863], [2.666, 7.056, 13.129], [6.686, 0.003, 11.825], [1.912, 10.171, 7.094], [0.801, 6.593, 8.733], [9.848, 1.529, 6.497], [0.311, 5.879, 12.968], [4.805, 3.693, 14.858], [3.828, 8.836, 5.929], [8.494, 1.794, 12.277], [4.62, 3.964, 6.602], [2.121, 6.539, 15.683], [7.314, 4.751, 11.054], [10.303, 7.407, 9.759], [3.237, 8.404, 8.447], [2.796, 4.414, 12.19], [4.55, 2.836, 13.511], [3.787, 4.979, 14.677], [2.772, 0.378, 11.498], [7.57, 10.186, 7.746], [8.528, 4.198, 13.502], [2.565, 8.672, 6.973], [9.202, 9.742, 12.257], [9.697, 3.078, 6.904], [9.372, 3.121, 12.643], [5.669, 8.277, 12.717], [5.403, 9.516, 11.72], [2.15, 1.126, 6.373], [9.974, 0.565, 7.81], [9.91, 5.659, 6.78], [6.497, 2.114, 7.133], [5.821, 4.703, 10.273], [7.138, 0.727, 6.563], [8.23, 0.38, 11.577], [8.919, 4.444, 7.252], [8.658, 4.427, 8.87], [4.135, 9.626, 9.076], [8.762, 4.821, 10.389], [5.263, 9.158, 10.127], [3.314, 6.528, 14.583], [6.092, 4.233, 8.748], [1.327, 10.471, 12.162], [2.488, 2.455, 7.269], [8.942, 10.105, 8.628], [6.124, 3.7, 7.205], [1.508, 7.546, 6.49], [8.492, 1.073, 5.718], [6.81, 3.281, 18.137], [8.629, 0.345, 10.024], [9.206, 6.424, 10.457], [3.309, 4.565, 8.734], [6.03, 0.002, 5.617], [0.724, 1.404, 5.64], [5.054, 3.463, 11.029], [3.536, 2.88, 21.692], [5.286, 3.997, 21.974], [0.039, 5.407, 21.492], [5.279, 5.368, 23.443], [9.017, 6.309, 15.393], [7.052, 0.397, 19.392], [1.658, 4.941, 16.992], [7.039, 1.414, 23.083], [7.037, 0.157, 21.501], [8.559, 9.375, 19.875], [1.785, 0.117, 23.455], [0.566, 1.776, 15.516], [7.034, 8.131, 21.684], [5.525, 9.34, 19.783], [1.677, 9.826, 19.554], [3.046, 1.877, 18.495], [8.144, 4.493, 15.469], [3.602, 0.177, 19.245], [8.833, 7.228, 17.211], [10.236, 10.342, 19.033], [3.524, 5.408, 21.492], [7.058, 5.023, 19.211], [8.79, 3.995, 21.976], [8.783, 5.37, 23.444], [8.791, 4.03, 19.85], [5.729, 6.587, 19.17], [8.792, 0.118, 23.453], [5.287, 0.118, 23.456], [5.284, 9.248, 21.984], [4.725, 2.924, 18.166], [3.533, 0.156, 21.5], [4.044, 9.916, 17.466], [0.039, 2.88, 21.694], [3.53, 6.659, 23.077], [1.787, 3.998, 21.98], [8.871, 2.602, 18.022], [0.038, 0.158, 21.496], [0.032, 8.132, 21.687], [5.29, 2.56, 23.503], [1.779, 7.811, 23.507], [5.142, 4.193, 19.827], [3.304, 7.413, 18.412], [9.928, 8.98, 17.532], [3.538, 1.411, 23.083], [10.427, 1.168, 17.464], [8.089, 5.221, 17.433], [7.559, 0.896, 17.587], [1.789, 2.56, 23.51], [5.284, 7.808, 23.505], [5.316, 1.406, 19.451], [8.65, 6.633, 19.355], [7.031, 6.661, 23.072], [7.136, 8.242, 17.584], [7.029, 5.406, 21.488], [3.716, 5.823, 19.4], [8.784, 9.248, 21.98], [0.038, 1.409, 23.084], [7.204, 8.116, 14.718], [4.595, 2.601, 16.088], [10.334, 5.357, 19.371], [7.04, 2.881, 21.689], [8.78, 7.81, 23.504], [8.921, 1.374, 19.644], [1.394, 3.698, 15.505], [1.782, 9.248, 21.98], [3.532, 8.131, 21.693], [0.114, 3.872, 17.983], [5.447, 10.04, 14.878], [1.783, 5.368, 23.454], [8.788, 2.561, 23.51], [1.815, 4.995, 19.715], [0.032, 6.662, 23.077], [2.133, 0.671, 15.535], [6.226, 4.394, 15.109], [0.372, 6.436, 17.729], [4.51, 7.548, 15.002], [8.318, 6.784, 13.031], [4.051, 0.591, 15.783], [3.556, 4.635, 17.72], [8.991, 2.743, 15.944], [10.143, 0.254, 14.436], [2.973, 6.108, 10.306], [1.825, 8.673, 16.893], [5.099, 8.238, 17.959], [1.374, 4.289, 13.5], [7.923, 10.275, 15.623], [7.172, 7.936, 19.62], [0.455, 8.438, 13.577]]}, "structure_after_r2SCAN": {"cell_angstrom": [10.5, 10.5, 29.0], "elements": "O Si O O O Si Si Si Si O O Si O O O O Si O O O O O O Si O Si O O O O O Si O O O O Si O O Si O O Si O Si Si O O O Si Si Si Si O Si Si O Si O O O Si Si O O O O O O O O O O Hf O O O Hf Hf Hf O O O Hf O O O O Hf Hf Hf Hf O Hf Hf O O O O O Hf Hf O O O Hf Hf Hf O O O O O O O Hf O O O O O O O Hf O O Hf Hf Hf O O Hf O O O O Hf O O O O O O Hf O O O O Sr Mg O O O Sr Sr Mg Mg Sr Mg O", "tags": "1001110111111100000110001101011101111010101110000101000111010000011100012222111221212111111121221122212122212222111211122112121221112211221122121111111111111111", "positions_angstrom": [[3.985, 10.313, 12.208], [4.524, 10.298, 6.153], [1.972, 4.996, 6.699], [2.939, 10.387, 9.9], [5.244, 6.308, 10.33], [3.639, 3.346, 11.827], [3.104, 3.962, 7.269], [1.084, 7.419, 12.623], [5.657, 8.709, 14.4], [0.823, 7.86, 10.994], [0.144, 2.856, 13.387], [0.097, 10.146, 13.083], [2.873, 2.041, 11.291], [9.692, 3.939, 11.215], [4.598, 0.019, 7.791], [3.506, 0.895, 5.49], [0.924, 6.164, 7.164], [7.426, 4.479, 6.546], [9.435, 8.549, 8.863], [2.704, 7.241, 12.948], [6.672, 0.129, 11.853], [1.912, 10.171, 7.094], [0.801, 6.593, 8.733], [9.848, 1.529, 6.497], [0.272, 6.109, 12.924], [4.639, 3.8, 14.561], [3.828, 8.836, 5.929], [8.418, 1.897, 12.304], [4.62, 3.964, 6.602], [2.004, 6.759, 15.414], [7.26, 4.88, 11.016], [10.311, 7.442, 9.738], [3.237, 8.404, 8.447], [2.582, 4.526, 11.967], [4.205, 2.891, 13.305], [3.7, 5.15, 14.432], [2.729, 0.48, 11.385], [7.57, 10.186, 7.746], [8.47, 4.386, 13.485], [2.565, 8.672, 6.973], [9.187, 9.848, 12.248], [9.697, 3.078, 6.904], [9.276, 3.27, 12.652], [5.724, 8.412, 12.753], [5.386, 9.64, 11.736], [2.15, 1.126, 6.373], [9.974, 0.565, 7.81], [9.91, 5.659, 6.78], [6.497, 2.114, 7.133], [5.782, 4.842, 10.205], [7.138, 0.727, 6.563], [8.22, 0.48, 11.551], [8.919, 4.444, 7.252], [8.658, 4.427, 8.87], [4.135, 9.626, 9.076], [8.715, 4.892, 10.366], [5.267, 9.241, 10.155], [3.28, 6.703, 14.426], [6.092, 4.233, 8.748], [1.281, 10.654, 12.076], [2.488, 2.455, 7.269], [8.942, 10.105, 8.628], [6.124, 3.7, 7.205], [1.508, 7.546, 6.49], [8.492, 1.073, 5.718], [6.683, 3.671, 17.485], [8.609, 0.392, 10.004], [9.214, 6.47, 10.436], [3.309, 4.565, 8.734], [6.03, 0.002, 5.617], [0.724, 1.404, 5.64], [4.958, 3.682, 10.999], [3.186, 3.067, 21.309], [4.936, 4.184, 21.59], [-0.311, 5.594, 21.109], [4.929, 5.555, 23.059], [8.894, 6.399, 15.228], [6.743, 0.29, 18.788], [1.378, 5.329, 16.788], [6.689, 1.601, 22.7], [6.687, 0.344, 21.118], [8.301, 9.464, 19.559], [1.435, 0.305, 23.072], [0.44, 2.045, 15.416], [6.683, 8.318, 21.301], [5.01, 9.53, 19.5], [1.388, 9.988, 19.257], [2.783, 2.161, 18.228], [7.876, 4.658, 15.476], [3.3, 0.407, 18.924], [8.308, 7.721, 16.707], [9.954, 10.528, 18.782], [3.174, 5.595, 21.109], [6.713, 5.309, 18.719], [8.44, 4.183, 21.593], [8.433, 5.558, 23.06], [8.42, 4.276, 19.444], [5.327, 6.852, 18.91], [8.441, 0.305, 23.07], [4.936, 0.306, 23.073], [4.934, 9.436, 21.6], [4.474, 3.108, 17.81], [3.183, 0.343, 21.116], [3.645, 10.086, 17.159], [-0.312, 3.068, 21.311], [3.18, 6.846, 22.694], [1.437, 4.185, 21.597], [8.595, 2.701, 17.79], [-0.312, 0.345, 21.112], [-0.318, 8.319, 21.304], [4.94, 2.748, 23.12], [1.429, 7.998, 23.124], [4.908, 4.364, 19.426], [2.886, 7.52, 18.002], [9.542, 9.336, 17.189], [3.188, 1.598, 22.7], [10.323, 1.504, 17.387], [7.001, 6.076, 16.844], [7.316, 1.156, 17.158], [1.439, 2.748, 23.127], [4.934, 7.995, 23.122], [5.144, 1.537, 18.896], [8.228, 6.852, 18.876], [6.681, 6.848, 22.689], [6.675, 8.931, 17.56], [6.679, 5.594, 21.105], [3.423, 6.007, 19.033], [8.434, 9.436, 21.596], [-0.312, 1.597, 22.7], [7.174, 8.412, 14.914], [4.431, 2.731, 15.796], [9.931, 5.717, 18.972], [6.69, 3.069, 21.306], [8.43, 7.998, 23.121], [8.512, 1.448, 19.324], [1.274, 3.939, 15.41], [1.432, 9.436, 21.597], [3.182, 8.319, 21.31], [-0.559, 4.392, 17.422], [5.291, 10.236, 14.694], [1.433, 5.556, 23.071], [8.438, 2.748, 23.127], [1.432, 5.222, 19.113], [-0.318, 6.85, 22.694], [1.956, 0.894, 15.299], [6.125, 4.366, 14.614], [0.036, 6.86, 17.421], [4.486, 7.678, 14.96], [8.261, 6.844, 12.947], [3.841, 0.753, 15.52], [3.334, 4.852, 17.367], [8.764, 2.824, 15.666], [10.05, 0.444, 14.359], [2.978, 6.244, 10.2], [1.43, 8.921, 16.524], [4.673, 8.452, 17.696], [1.291, 4.473, 13.41], [7.6, 11.136, 14.925], [6.795, 8.087, 19.36], [0.561, 8.653, 13.562]]}, "run_times": ["melt and quench of 2 cells with the learned potential PET-MAD, 64 runs (160 atoms): 1,977 to 6,755 s each on 4 vCPUs (AMD EPYC, Intel Xeon).", "r²SCAN relaxation, 128 runs (160 atoms): 87 to 1,146 s each on 16 vCPUs (AMD EPYC, Intel Xeon).", "HSE06 single point, 4 runs (160 atoms): 406 to 487 s each on 16 vCPUs (AMD EPYC)."]}